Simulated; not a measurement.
{"formula": "LiVO2(TeO3)", "space_group": "P2_12_12_1", "property": "lattice thermal conductivity", "of": {"temperature_K": 600}, "method": {"name": "the phonons' Boltzmann equation with three-phonon, four-phonon and isotope scattering, and wave-like tunnelling between branches, on forces from r²SCAN", "program": "The DFT code, phono3py 4.13 and FourPhonon 1.3, with our own scripts for the force constants", "known_error": "In our tests near 300 K, some in PBEsol, crystals that were too anharmonic for this method or had imaginary modes came out at 0.3 to 4 times the measured value."}, "notes": ["The crystal is taken as perfectly ordered, and any mixing of its elements on one kind of site, as in a solid solution, would usually lower the conductivity, and greatly if their masses differ widely.", "An element's sites are numbered in the order in which the structure lists them.", "Wavevectors q are in the reciprocal axes of the conventional cell.", "The values leave out spin–orbit coupling.", "The remaining notes are on the crystal's structure and ground state.", "In a chromate or an alkali metal's vanadate, the gap in r²SCAN can be too wide, as four were by 15 to 23% in our tests."], "caution": "Some of these results are doubtful; see the notes after them.", "structure": {"cell": {"a": 5.132, "b": 8.331, "c": 9.577}, "sites": [["Li", "4a", 0.037, 0.1195, 0.0262], ["V", "4a", 0.0419, 0.4767, 0.1482], ["Te", "4a", 0.037, 0.1845, 0.6466], ["O", "4a", 0.1589, 0.508, 0.3094], ["O", "4a", 0.1647, 0.0238, 0.5312], ["O", "4a", 0.1843, 0.6758, 0.0811], ["O", "4a", 0.2156, 0.1006, 0.8077], ["O", "4a", 0.2124, 0.3244, 0.0897]], "relaxed_in": "r²SCAN", "starting_structure": "a calculated one from the Materials Project"}, "values": {"conductivity_W_per_m_K": null}, "ground_state": {"method": "r²SCAN", "program": "dft", "energy_above_hull_meV_per_atom": 0, "magnetic_order": "none"}, "notes_on_the_results": {"notes": ["The conductivity isn't settled, since at 600 K the calculated widths of its phonons are on average 11.5% of their frequencies, and we trust this perturbation theory only up to 8%. Without four-phonon scattering, whose calculated rates are unsure once they are so high, the mean width would be 6.6%. The fitted force constants give no imaginary phonon.", "The solution itself came to 1.12 W/(m K), as a mean over directions. That and the figures below may be far off, and count as no values. In our tests, crystals that were too anharmonic mostly came out at 0.4 to 0.9 times their measured conductivities, but CuI at 4 times. The force constants were fitted to the forces in 70 randomly displaced supercells, with Born charges found by perturbation theory with r²SCAN.", "By direction, the solution came to 1.14 W/(m K) along a, 1.08 along b and 1.15 along c.", "The heat capacity is 2.96 MJ/(m³ K). In displacements as large as classical thermal motion's, the cubic forces are 21% of the harmonic ones. The strongest bonds set that figure, which says little of a loosely held atom. Over all the modes, most of which carry little heat, the phonons' widths are on average 11.5% of their frequencies, and would be 6.6% without four-phonon scattering. Four-phonon collisions make 23% of the scattering of those that carry the heat.", "Half of the heat is carried by phonons below 44 cm⁻¹, and nine tenths below 471, in a spectrum that reaches 960 and whose widest gap runs from 520 to 606. Half is carried by free paths of over 4.8 nm, in modes that hold 0.64% of the heat capacity. Half is carried by phonons that are faster than 2.2 km/s, and half by those that live longer than 2.1 ps. These medians follow whichever modes still carry the heat, so more scattering can raise them.", "By frequency, in steps of 100 cm⁻¹ from zero, the shares of the heat are 77, 7, 2, 2, 3, 0, 2 and 4%, with 3% above 800. By branch, counted from the lowest at each wavevector, the first 6 carry 26, 28, 14, 3, 2 and 2%, and the other 90 together 25%.", "These are the 8 modes with the largest shares of the heat on this mesh of 175 wavevectors, each with its number of equivalent wavevectors, its frequency, speed and lifetime, and their joint share: branch 2 at q = (1/7, 1/5, 1/5), ×8, 35 cm⁻¹, 2.4 km/s, 3.7 ps, 3.4%; branch 3 at q = (0, 1/5, 0), ×2, 32 cm⁻¹, 3.6 km/s, 5.0 ps, 3.2%; branch 1 at q = (0, 0, 1/5), ×2, 15 cm⁻¹, 2.6 km/s, 11 ps, 3.1%; branch 2 at q = (0, 0, 1/5), ×2, 24 cm⁻¹, 3.0 km/s, 8.0 ps, 2.9%; branch 2 at q = (0, 1/5, 0), ×2, 21 cm⁻¹, 2.6 km/s, 8.1 ps, 2.8%; branch 2 at q = (0, 1/5, 1/5), ×4, 28 cm⁻¹, 2.6 km/s, 5.0 ps, 2.7%; branch 2 at q = (1/7, 0, 0), ×2, 28 cm⁻¹, 2.9 km/s, 5.5 ps, 2.7%; branch 1 at q = (1/7, 1/5, 0), ×4, 29 cm⁻¹, 2.3 km/s, 5.5 ps, 2.7%. The modes nearest Γ also stand for the longer waves that the mesh misses, so their shares, and those of the lowest frequencies, depend on the mesh. The four-phonon rates are sampled at random, so the lifetime and share of a mode that is scattered mostly that way can be far off.", "It would be 13% higher without four-phonon scattering, the same with one isotope of each element, and the same by relaxation times, which treat every collision as resisting the flow. Tunnelling between modes gives 62% of it, or 0.70 W/(m K), which is left out of the shares of the heat above. Our own correction for the longest sound waves, which phono3py's mesh samples poorly, gives 6% of the conductivity. In grains of 100 nm, whose walls scatter every phonon, it is 1.09 W/(m K), or 97% as much. That includes 0.70 W/(m K) of tunnelling, which was calculated again with the walls' scattering added to the modes' widths. Of the heat in those grains, tunnelling aside, half is carried below 46 cm⁻¹ and nine tenths below 506, and the lowest three branches carry 67%. With tunnelling, the conductivity within such a grain is 1.11 W/(m K) along a, 1.04 along b and 1.12 along c. Tunnelling isn't calculated again for the mean values without four-phonon scattering and with one isotope of each element, but is held at 0.70 W/(m K).", "By the fitted force constants, the lowest optical mode at Γ is 67 cm⁻¹, with 49% of its kinetic energy on Te, 30% on O (11% on O2) and 20% on V; and the lowest mode of the waves that double the cell, at q = (0, 0, 1/2), is 39 cm⁻¹, with 54% of its kinetic energy on Te, 27% on O and 17% on V. Under 40 cm⁻¹ the fit can be off by tens of cm⁻¹, and can hide a weak instability. A mode can be low because its atoms are heavy, so these shares needn't show which atom is held most loosely.", "At 600 K its phonons are strongly damped. Heat then also shifts their frequencies, which is left out, and can change the value by a third or more.", "A separate calculation of its harmonic spectrum, by frozen waves, found no imaginary mode at its own wavevectors.", "The remaining notes are on the crystal's structure and ground state.", "Learned potentials relaxed some other structures of this formula and put them higher, and DFT didn't calculate them, so one may still be lower."]}, "run_times": {"this_property": ["Drawing of randomly displaced supercells: 4 s on 4 vCPUs (AMD EPYC).", "r²SCAN single point, 74 runs: from 6 s (160 atoms, 1 k-point) to 59 s (160 atoms, 4 k-points) on 16 vCPUs, summing to 33 min.", "r²SCAN DFPT permittivity and Born charges with their ground state (32 atoms, 24 k-points, further k-points of its own for the field's response): 31 s on 16 vCPUs (Intel Xeon).", "phono3py and FourPhonon, phonon Boltzmann transport with three-phonon scattering and randomly sampled four-phonon processes, after a fit of force constants to given forces (32 atoms, 175 three-phonon q-points): 9.3 min on 16 vCPUs (AMD EPYC).", "Together these used 11 vCPU-hours."]}}